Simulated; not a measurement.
{"formula": "CsMnPO3F3", "space_group": "C222_1", "property": "effective masses", "method": {"name": "r²SCAN+U without spin–orbit coupling or phonons, as the bare bands' conductivity masses, averaged over each edge's carriers at 300 K", "program": "The DFT code and BoltzTraP2 26.3.1"}, "notes": ["A carrier's mass is the harmonic mean over directions.", "The distance to the next band is the least at one k-point, among the states within 0.1 eV of the edge.", "The moments are held in their order, which a real crystal may have lost at 300 K. Another order, even of nearly the same energy, can halve or double a heavy mass.", "Values are capped at 50 mₑ. A heavier mass is only rough, and the interpolation's noise can make it far too light.", "These masses can depend strongly on the U, and with the same U two codes differed by a quarter in one of our tests. Real carriers in such a crystal may hop as small polarons, which are left out.", "Coordinates of k are in the reciprocal axes of the conventional cell.", "The remaining notes are on the crystal's structure and ground state.", "A real form can lie above another if it is made at high pressure or temperature. DFT can also misrank two forms, as r²SCAN puts rutile above anatase, and hcp Co above bcc.", "In our tests on oxides, the gap in r²SCAN with a U missed measured ones by 0.5 eV on average, and was about as often too wide as too narrow.", "r²SCAN+U can choose the wrong magnetic order, or give one to a crystal that really has none."], "caution": "Some of these results are doubtful; see the notes after them.", "structure": {"cell": {"a": 9.795, "b": 11.626, "c": 10.031}, "sites": [["Cs", "4a", 0.2324, 0, 0], ["Cs", "4b", 0, 0.7227, 0.25], ["Mn", "8c", 0.1284, 0.3667, 0.1225], ["P", "8c", 0.1333, 0.2142, 0.3905], ["O", "8c", 0.0348, 0.3027, 0.4508], ["O", "8c", 0.1525, 0.2254, 0.2415], ["O", "8c", 0.2362, 0.2853, 0.9691], ["F", "4a", 0.6016, 0, 0], ["F", "4b", 0, 0.452, 0.25], ["F", "8c", 0.0618, 0.096, 0.4142], ["F", "8c", 0.2238, 0.0713, 0.7009]], "relaxed_in": "r²SCAN+U (U = 1.7 eV on Mn)", "starting_structure": "a measured one from the Crystallography Open Database"}, "values": {"electron_mass_mₑ": 7.7, "electron_masses_by_direction_mₑ": {"along b": 4.5, "along a": 6.2, "along c": "over 50"}, "electron_density_of_states_mass_mₑ": 6.8, "effective_density_of_conduction_states_at_300_K_per_cm3": 4.4e+20, "conduction_bottom_at": "zone-boundary point k = (0, 1, 0)", "distance_to_the_next_conduction_band_of_its_spin_eV": 0.33, "hole_mass_mₑ": 39, "hole_masses_by_direction_mₑ": {"along c": 32, "along b": 35, "along a": "over 50"}, "hole_density_of_states_mass_mₑ": 10, "effective_density_of_valence_states_at_300_K_per_cm3": 8.5e+20, "valence_top_at": "zone-boundary point k = (0, 1, 0)", "distance_to_the_next_valence_band_of_its_spin_eV": 0.52}, "ground_state": {"method": "r²SCAN+U", "program": "dft", "energy_above_hull_meV_per_atom": 7, "magnetic_order": "antiferromagnetic"}, "notes_on_the_results": {"notes": ["Electrons, whose edge lies at the zone-boundary point k = (0, 1, 0): 4.46 mₑ along b, 6.23 along a and 290 along c, with a harmonic mean of 7.73. Their density-of-states mass, with all bands and valleys, is 6.78 mₑ. At the edge's own wavevector, the next band of its spin lies 0.49 eV higher. Among the states within 0.1 eV of the edge, that vertical distance falls to about 0.33 eV.", "Holes, whose edge lies at the zone-boundary point k = (0, 1, 0): 31.7 mₑ along c, 35.1 along b and 60 along a, with a harmonic mean of 39.1. Their density-of-states mass, with all bands and valleys, is 10.5 mₑ. At the edge's own wavevector, the next band of its spin lies 0.60 eV lower. Among the states within 0.1 eV of the edge, that vertical distance falls to about 0.52 eV.", "The gap of these bands, 1.55 eV, is well under HSE06's, 3.17, but HSE06 can overstate the gaps of such compounds, so either may be the nearer.", "The remaining notes are on the crystal's structure and ground state.", "The crystal lies 7 meV per atom above another structure of this formula, a measured one (COD 7022086) in space group P2_1."], "on_the_method": {"known_error": "We have no test on magnets or on bands as narrow as its electrons' and holes', whose masses depend strongly on the functional and the U, and whose real carriers often hop as small polarons."}}, "run_times": {"this_property": ["r²SCAN+U single point with band energies, 4 runs (36 atoms, 72 k-points, spin-polarised): from 76 s (bands at 34 k-points) to 7.1 min (bands at 320 k-points) on 16 vCPUs (AMD EPYC), summing to 18 min.", "BoltzTraP2, band interpolation and Boltzmann transport (36 atoms, 6 bands, 199 irreducible k-points): 4 s on 4 vCPUs (AMD EPYC).", "Together these used 4.8 vCPU-hours."]}}